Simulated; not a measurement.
{"series": "A molecule breaks one of a surface atom's bonds (the etchant: HCl; the proton's relay: none; the surface: α-cristobalite SiO₂(101) with 4.9 single silanols per nm²; the site: 1; the atom's bonds to the solid: 3; the kind of bond: an end group's)", "what_changes": "the atom's end groups", "about": "These values are gathered from the members' own records, and the series may have further members that aren't given here. A pair of members is compared in the methods that have both. The methods disagree on it if two put it in opposite orders, each by more than any stated margin, and it's otherwise too close to tell if one is within that margin. Signs are counted likewise. A percentage is null where the mean size is within the margin. Agreement between methods doesn't show that they're right.", "quantities": [{"quantity": "the barrier from the lowest earlier minimum on the surface to the saddle, in eV", "methods_and_checks": ["Plane-wave PAW DFT on slabs in VASP 6.6.1, with no zero-point terms. A learned potential proposed the structures, r²SCAN+rVV10 converged them, and any other method is a single point on those. Where 17 saddles from the same search were set against experiments, mostly for small molecules on silicon and metals, r²SCAN+rVV10's energy from the gas was off by 0.38 eV on average (70% of their mean size), and too low in 16. Against seven measured activation energies of eliminations from silanes, halodisilanes and germanes in the gas, r²SCAN+rVV10 with zero-point terms was off by 0.18 eV on average (8%), and missed our mark on the changes between like reactions (0.28 eV off, or about 100% of their mean size). On those molecules ωB97M-V (7%) and CCSD(T) (5%) met our marks. The highest step of one atom's removal didn't predict the measured activation energies of eight whole etches of Si and SiO₂, and missed our mark. Three of those, all by halogens or their atoms, had a stage for which no path to a stable product was found, and the other five were off by 0.8 eV on average (about 80%). These checks, and any counts of repeated searches, are from calculations in our DFT code, another code. The quickest 26 of 28 steps that were searched afresh in both codes had the same sort of outcome, though in one a search found only a part of the path. Their r²SCAN+rVV10 barriers and other energies differed by a mean 0.018 eV (under 2%), and by at most 0.05 eV but for two reaction energies (0.13 and 0.28 eV), whose searches probably found different products. The other 2 weren't compared. RPBE has no dispersion term, so can put a state that dispersion binds, as it does a large adsorbed molecule, far too high. The methods' agreement is therefore also counted without it. A value “on a cluster” is a hybrid's on the slab, corrected to the named method on a cluster that is cut from it, and so isn't independent of that hybrid's."], "members": [{"member": "(CF₃), bond to CF₃", "r²SCAN+rVV10": 2.63, "CCSD(T) on a cluster": 3.08, "HSE06-D3(BJ)": 2.79, "rev-vdW-DF2": 2.62, "RPBE": 2.81, "ωB97M-V on a cluster": 2.94}, {"member": "(CH₃), bond to CH₃", "r²SCAN+rVV10": 2.02, "CCSD(T) on a cluster": 2.32, "HSE06-D3(BJ)": 2.11, "rev-vdW-DF2": 2.01, "RPBE": 2.21, "ωB97M-V on a cluster": 2.19}, {"member": "(NH₂), bond to NH₂", "note": "Its own record lists a doubt. Its path starts with one bond already parted, for which no saddle was located. In its adsorbed state a proton is shared or has passed to a base.", "r²SCAN+rVV10": 0.77, "CCSD(T) on a cluster": 0.68, "HSE06-D3(BJ)": 0.79, "rev-vdW-DF2": 0.77, "RPBE": 0.89, "ωB97M-V on a cluster": 0.66}, {"member": "(OCH₃), bond to OCH₃", "r²SCAN+rVV10": 1.21, "CCSD(T) on a cluster": 1.3, "HSE06-D3(BJ)": 1.27, "rev-vdW-DF2": 1.17, "RPBE": 1.44, "ωB97M-V on a cluster": 1.16}, {"member": "(SH), bond to SH", "note": "Only a later part of the step has a saddle."}, {"member": "Br, bond to Br", "r²SCAN+rVV10": 1.98, "CCSD(T) on a cluster": 2.37, "HSE06-D3(BJ)": 2.07, "rev-vdW-DF2": 1.85, "RPBE": 1.99, "ωB97M-V on a cluster": 2.25}, {"member": "H, bond to H", "r²SCAN+rVV10": 1.71, "CCSD(T) on a cluster": 2.04, "HSE06-D3(BJ)": 1.8, "rev-vdW-DF2": 1.73, "RPBE": 1.92, "ωB97M-V on a cluster": 1.93}], "agreement": {"margin": 0.03, "all methods but CCSD(T) on a cluster and RPBE and ωB97M-V on a cluster": {"on_each_member's_sign": {"agree": 6, "disagree": 0}, "on_each_pair's_order": {"agree": 15, "disagree": 0}}, "all methods": {"on_each_member's_sign": {"agree": 6, "disagree": 0}, "on_each_pair's_order": {"agree": 14, "disagree": 1}}, "HSE06-D3(BJ) against r²SCAN+rVV10": {"on_each_member's_sign": {"agree": 6, "disagree": 0}, "on_each_pair's_order": {"agree": 15, "disagree": 0}, "mean_difference": 0.085, "mean_absolute_difference_as_percent_of_the_mean_size": 4.9, "mean_absolute_difference_in_changes_between_members_as_percent_of_their_mean_size": 6.6}, "rev-vdW-DF2 against r²SCAN+rVV10": {"on_each_member's_sign": {"agree": 6, "disagree": 0}, "on_each_pair's_order": {"agree": 15, "disagree": 0}, "mean_difference": -0.0283, "mean_absolute_difference_as_percent_of_the_mean_size": 2.0, "mean_absolute_difference_in_changes_between_members_as_percent_of_their_mean_size": 7.3}, "CCSD(T) on a cluster against r²SCAN+rVV10": {"on_each_member's_sign": {"agree": 6, "disagree": 0}, "on_each_pair's_order": {"agree": 14, "disagree": 1}, "mean_difference": 0.245, "mean_absolute_difference_as_percent_of_the_mean_size": 16.0, "mean_absolute_difference_in_changes_between_members_as_percent_of_their_mean_size": 30.3}, "RPBE against r²SCAN+rVV10": {"on_each_member's_sign": {"agree": 6, "disagree": 0}, "on_each_pair's_order": {"agree": 15, "disagree": 0}, "mean_difference": 0.157, "mean_absolute_difference_as_percent_of_the_mean_size": 9.1, "mean_absolute_difference_in_changes_between_members_as_percent_of_their_mean_size": 11.5}, "ωB97M-V on a cluster against r²SCAN+rVV10": {"on_each_member's_sign": {"agree": 6, "disagree": 0}, "on_each_pair's_order": {"agree": 14, "disagree": 1}, "mean_difference": 0.135, "mean_absolute_difference_as_percent_of_the_mean_size": 10.9, "mean_absolute_difference_in_changes_between_members_as_percent_of_their_mean_size": 25.9}}}, {"quantity": "the largest rise on the whole way from the reactants to the products, any desorption included, in eV", "methods_and_checks": ["Plane-wave PAW DFT on slabs in VASP 6.6.1, with no zero-point terms. A learned potential proposed the structures, r²SCAN+rVV10 converged them, and any other method is a single point on those. Where 17 saddles from the same search were set against experiments, mostly for small molecules on silicon and metals, r²SCAN+rVV10's energy from the gas was off by 0.38 eV on average (70% of their mean size), and too low in 16. Against seven measured activation energies of eliminations from silanes, halodisilanes and germanes in the gas, r²SCAN+rVV10 with zero-point terms was off by 0.18 eV on average (8%), and missed our mark on the changes between like reactions (0.28 eV off, or about 100% of their mean size). On those molecules ωB97M-V (7%) and CCSD(T) (5%) met our marks. The highest step of one atom's removal didn't predict the measured activation energies of eight whole etches of Si and SiO₂, and missed our mark. Three of those, all by halogens or their atoms, had a stage for which no path to a stable product was found, and the other five were off by 0.8 eV on average (about 80%). These checks, and any counts of repeated searches, are from calculations in our DFT code, another code. The quickest 26 of 28 steps that were searched afresh in both codes had the same sort of outcome, though in one a search found only a part of the path. Their r²SCAN+rVV10 barriers and other energies differed by a mean 0.018 eV (under 2%), and by at most 0.05 eV but for two reaction energies (0.13 and 0.28 eV), whose searches probably found different products. The other 2 weren't compared. RPBE has no dispersion term, so can put a state that dispersion binds, as it does a large adsorbed molecule, far too high. The methods' agreement is therefore also counted without it. A value “on a cluster” is a hybrid's on the slab, corrected to the named method on a cluster that is cut from it, and so isn't independent of that hybrid's."], "members": [{"member": "(CF₃), bond to CF₃", "r²SCAN+rVV10": 2.63, "CCSD(T) on a cluster": 3.08, "HSE06-D3(BJ)": 2.79, "rev-vdW-DF2": 2.62, "RPBE": 2.81, "ωB97M-V on a cluster": 2.94}, {"member": "(CH₃), bond to CH₃", "r²SCAN+rVV10": 2.02, "CCSD(T) on a cluster": 2.32, "HSE06-D3(BJ)": 2.11, "rev-vdW-DF2": 2.01, "RPBE": 2.21, "ωB97M-V on a cluster": 2.19}, {"member": "(NH₂), bond to NH₂", "note": "Its own record lists a doubt. Its path starts with one bond already parted, for which no saddle was located. In its adsorbed state a proton is shared or has passed to a base.", "r²SCAN+rVV10": 0.77, "CCSD(T) on a cluster": 0.68, "HSE06-D3(BJ)": 0.79, "rev-vdW-DF2": 0.77, "RPBE": 0.89, "ωB97M-V on a cluster": 0.66}, {"member": "(OCH₃), bond to OCH₃", "r²SCAN+rVV10": 1.21, "CCSD(T) on a cluster": 1.3, "HSE06-D3(BJ)": 1.27, "rev-vdW-DF2": 1.17, "RPBE": 1.44, "ωB97M-V on a cluster": 1.16}, {"member": "(SH), bond to SH", "note": "Only a later part of the step has a saddle."}, {"member": "Br, bond to Br", "r²SCAN+rVV10": 1.98, "CCSD(T) on a cluster": 2.37, "HSE06-D3(BJ)": 2.07, "rev-vdW-DF2": 1.85, "RPBE": 1.99, "ωB97M-V on a cluster": 2.25}, {"member": "H, bond to H", "r²SCAN+rVV10": 1.71, "CCSD(T) on a cluster": 2.04, "HSE06-D3(BJ)": 1.8, "rev-vdW-DF2": 1.73, "RPBE": 1.92, "ωB97M-V on a cluster": 1.93}], "agreement": {"margin": 0.03, "all methods but CCSD(T) on a cluster and RPBE and ωB97M-V on a cluster": {"on_each_member's_sign": {"agree": 6, "disagree": 0}, "on_each_pair's_order": {"agree": 15, "disagree": 0}}, "all methods": {"on_each_member's_sign": {"agree": 6, "disagree": 0}, "on_each_pair's_order": {"agree": 14, "disagree": 1}}, "HSE06-D3(BJ) against r²SCAN+rVV10": {"on_each_member's_sign": {"agree": 6, "disagree": 0}, "on_each_pair's_order": {"agree": 15, "disagree": 0}, "mean_difference": 0.085, "mean_absolute_difference_as_percent_of_the_mean_size": 4.9, "mean_absolute_difference_in_changes_between_members_as_percent_of_their_mean_size": 6.6}, "rev-vdW-DF2 against r²SCAN+rVV10": {"on_each_member's_sign": {"agree": 6, "disagree": 0}, "on_each_pair's_order": {"agree": 15, "disagree": 0}, "mean_difference": -0.0283, "mean_absolute_difference_as_percent_of_the_mean_size": 2.0, "mean_absolute_difference_in_changes_between_members_as_percent_of_their_mean_size": 7.3}, "CCSD(T) on a cluster against r²SCAN+rVV10": {"on_each_member's_sign": {"agree": 6, "disagree": 0}, "on_each_pair's_order": {"agree": 14, "disagree": 1}, "mean_difference": 0.245, "mean_absolute_difference_as_percent_of_the_mean_size": 16.0, "mean_absolute_difference_in_changes_between_members_as_percent_of_their_mean_size": 30.3}, "RPBE against r²SCAN+rVV10": {"on_each_member's_sign": {"agree": 6, "disagree": 0}, "on_each_pair's_order": {"agree": 15, "disagree": 0}, "mean_difference": 0.157, "mean_absolute_difference_as_percent_of_the_mean_size": 9.1, "mean_absolute_difference_in_changes_between_members_as_percent_of_their_mean_size": 11.5}, "ωB97M-V on a cluster against r²SCAN+rVV10": {"on_each_member's_sign": {"agree": 6, "disagree": 0}, "on_each_pair's_order": {"agree": 14, "disagree": 1}, "mean_difference": 0.135, "mean_absolute_difference_as_percent_of_the_mean_size": 10.9, "mean_absolute_difference_in_changes_between_members_as_percent_of_their_mean_size": 25.9}}}, {"quantity": "the saddle's energy from the gas, in eV", "methods_and_checks": ["Plane-wave PAW DFT on slabs in VASP 6.6.1, with no zero-point terms. A learned potential proposed the structures, r²SCAN+rVV10 converged them, and any other method is a single point on those. Where 17 saddles from the same search were set against experiments, mostly for small molecules on silicon and metals, r²SCAN+rVV10's energy from the gas was off by 0.38 eV on average (70% of their mean size), and too low in 16. Against seven measured activation energies of eliminations from silanes, halodisilanes and germanes in the gas, r²SCAN+rVV10 with zero-point terms was off by 0.18 eV on average (8%), and missed our mark on the changes between like reactions (0.28 eV off, or about 100% of their mean size). On those molecules ωB97M-V (7%) and CCSD(T) (5%) met our marks. The highest step of one atom's removal didn't predict the measured activation energies of eight whole etches of Si and SiO₂, and missed our mark. Three of those, all by halogens or their atoms, had a stage for which no path to a stable product was found, and the other five were off by 0.8 eV on average (about 80%). These checks, and any counts of repeated searches, are from calculations in our DFT code, another code. The quickest 26 of 28 steps that were searched afresh in both codes had the same sort of outcome, though in one a search found only a part of the path. Their r²SCAN+rVV10 barriers and other energies differed by a mean 0.018 eV (under 2%), and by at most 0.05 eV but for two reaction energies (0.13 and 0.28 eV), whose searches probably found different products. The other 2 weren't compared. RPBE has no dispersion term, so can put a state that dispersion binds, as it does a large adsorbed molecule, far too high. The methods' agreement is therefore also counted without it. A value “on a cluster” is a hybrid's on the slab, corrected to the named method on a cluster that is cut from it, and so isn't independent of that hybrid's."], "members": [{"member": "(CF₃), bond to CF₃", "r²SCAN+rVV10": 2.21, "CCSD(T) on a cluster": 2.67, "HSE06-D3(BJ)": 2.39, "rev-vdW-DF2": 2.25, "RPBE": 2.74, "ωB97M-V on a cluster": 2.54}, {"member": "(CH₃), bond to CH₃", "r²SCAN+rVV10": 1.54, "CCSD(T) on a cluster": 1.87, "HSE06-D3(BJ)": 1.64, "rev-vdW-DF2": 1.57, "RPBE": 2.1, "ωB97M-V on a cluster": 1.73}, {"member": "(NH₂), bond to NH₂", "note": "Its own record lists a doubt. Its path starts with one bond already parted, for which no saddle was located. In its adsorbed state a proton is shared or has passed to a base.", "r²SCAN+rVV10": -0.1, "CCSD(T) on a cluster": 0.01, "HSE06-D3(BJ)": -0.07, "rev-vdW-DF2": -0.02, "RPBE": 0.41, "ωB97M-V on a cluster": -0.07}, {"member": "(OCH₃), bond to OCH₃", "r²SCAN+rVV10": 0.71, "CCSD(T) on a cluster": 0.92, "HSE06-D3(BJ)": 0.79, "rev-vdW-DF2": 0.72, "RPBE": 1.32, "ωB97M-V on a cluster": 0.76}, {"member": "(SH), bond to SH", "note": "Only a later part of the step has a saddle."}, {"member": "Br, bond to Br", "r²SCAN+rVV10": 1.52, "CCSD(T) on a cluster": 1.91, "HSE06-D3(BJ)": 1.6, "rev-vdW-DF2": 1.43, "RPBE": 1.86, "ωB97M-V on a cluster": 1.79}, {"member": "H, bond to H", "r²SCAN+rVV10": 1.22, "CCSD(T) on a cluster": 1.56, "HSE06-D3(BJ)": 1.3, "rev-vdW-DF2": 1.26, "RPBE": 1.75, "ωB97M-V on a cluster": 1.44}], "agreement": {"margin": 0.03, "all methods but CCSD(T) on a cluster and RPBE and ωB97M-V on a cluster": {"on_each_member's_sign": {"agree": 5, "disagree": 0, "too_close_to_tell": 1}, "on_each_pair's_order": {"agree": 14, "disagree": 0, "too_close_to_tell": 1}}, "all methods": {"on_each_member's_sign": {"agree": 5, "disagree": 1}, "on_each_pair's_order": {"agree": 14, "disagree": 1}}, "HSE06-D3(BJ) against r²SCAN+rVV10": {"on_each_member's_sign": {"agree": 6, "disagree": 0}, "on_each_pair's_order": {"agree": 14, "disagree": 0, "too_close_to_tell": 1}, "mean_difference": 0.0917, "mean_absolute_difference_as_percent_of_the_mean_size": 7.5, "mean_absolute_difference_in_changes_between_members_as_percent_of_their_mean_size": 5.6}, "rev-vdW-DF2 against r²SCAN+rVV10": {"on_each_member's_sign": {"agree": 5, "disagree": 0, "too_close_to_tell": 1}, "on_each_pair's_order": {"agree": 14, "disagree": 0, "too_close_to_tell": 1}, "mean_difference": 0.0183, "mean_absolute_difference_as_percent_of_the_mean_size": 4.0, "mean_absolute_difference_in_changes_between_members_as_percent_of_their_mean_size": 6.6}, "CCSD(T) on a cluster against r²SCAN+rVV10": {"on_each_member's_sign": {"agree": 5, "disagree": 0, "too_close_to_tell": 1}, "on_each_pair's_order": {"agree": 14, "disagree": 0, "too_close_to_tell": 1}, "mean_difference": 0.307, "mean_absolute_difference_as_percent_of_the_mean_size": 25.2, "mean_absolute_difference_in_changes_between_members_as_percent_of_their_mean_size": 16.0}, "RPBE against r²SCAN+rVV10": {"on_each_member's_sign": {"agree": 5, "disagree": 1}, "on_each_pair's_order": {"agree": 14, "disagree": 0, "too_close_to_tell": 1}, "mean_difference": 0.513, "mean_absolute_difference_as_percent_of_the_mean_size": 42.2, "mean_absolute_difference_in_changes_between_members_as_percent_of_their_mean_size": 10.5}, "ωB97M-V on a cluster against r²SCAN+rVV10": {"on_each_member's_sign": {"agree": 6, "disagree": 0}, "on_each_pair's_order": {"agree": 14, "disagree": 0, "too_close_to_tell": 1}, "mean_difference": 0.182, "mean_absolute_difference_as_percent_of_the_mean_size": 14.9, "mean_absolute_difference_in_changes_between_members_as_percent_of_their_mean_size": 15.3}}}, {"quantity": "the adsorption energy, in eV", "methods_and_checks": ["Plane-wave PAW DFT on slabs in VASP 6.6.1, with no zero-point terms. A learned potential proposed the structures, r²SCAN+rVV10 converged them, and any other method is a single point on those. Where 17 saddles from the same search were set against experiments, mostly for small molecules on silicon and metals, r²SCAN+rVV10's energy from the gas was off by 0.38 eV on average (70% of their mean size), and too low in 16. Against seven measured activation energies of eliminations from silanes, halodisilanes and germanes in the gas, r²SCAN+rVV10 with zero-point terms was off by 0.18 eV on average (8%), and missed our mark on the changes between like reactions (0.28 eV off, or about 100% of their mean size). On those molecules ωB97M-V (7%) and CCSD(T) (5%) met our marks. The highest step of one atom's removal didn't predict the measured activation energies of eight whole etches of Si and SiO₂, and missed our mark. Three of those, all by halogens or their atoms, had a stage for which no path to a stable product was found, and the other five were off by 0.8 eV on average (about 80%). These checks, and any counts of repeated searches, are from calculations in our DFT code, another code. The quickest 26 of 28 steps that were searched afresh in both codes had the same sort of outcome, though in one a search found only a part of the path. Their r²SCAN+rVV10 barriers and other energies differed by a mean 0.018 eV (under 2%), and by at most 0.05 eV but for two reaction energies (0.13 and 0.28 eV), whose searches probably found different products. The other 2 weren't compared. RPBE has no dispersion term, so can put a state that dispersion binds, as it does a large adsorbed molecule, far too high. The methods' agreement is therefore also counted without it. A value “on a cluster” is a hybrid's on the slab, corrected to the named method on a cluster that is cut from it, and so isn't independent of that hybrid's."], "members": [{"member": "(CF₃), bond to CF₃", "r²SCAN+rVV10": -0.42, "CCSD(T) on a cluster": -0.4, "HSE06-D3(BJ)": -0.4, "rev-vdW-DF2": -0.37, "RPBE": -0.07, "ωB97M-V on a cluster": -0.4}, {"member": "(CH₃), bond to CH₃", "r²SCAN+rVV10": -0.48, "CCSD(T) on a cluster": -0.46, "HSE06-D3(BJ)": -0.47, "rev-vdW-DF2": -0.44, "RPBE": -0.11, "ωB97M-V on a cluster": -0.46}, {"member": "(NH₂), bond to NH₂", "note": "Its own record lists a doubt. Its path starts with one bond already parted, for which no saddle was located. In its adsorbed state a proton is shared or has passed to a base.", "r²SCAN+rVV10": -0.86, "CCSD(T) on a cluster": -0.68, "HSE06-D3(BJ)": -0.86, "rev-vdW-DF2": -0.8, "RPBE": -0.48, "ωB97M-V on a cluster": -0.74}, {"member": "(OCH₃), bond to OCH₃", "r²SCAN+rVV10": -0.5, "CCSD(T) on a cluster": -0.38, "HSE06-D3(BJ)": -0.49, "rev-vdW-DF2": -0.45, "RPBE": -0.12, "ωB97M-V on a cluster": -0.4}, {"member": "(SH), bond to SH", "note": "Its own record lists a doubt. Its path starts with one bond already parted, for which no saddle was located.", "r²SCAN+rVV10": -0.5, "HSE06-D3(BJ)": -0.51, "rev-vdW-DF2": -0.46, "RPBE": -0.17}, {"member": "Br, bond to Br", "r²SCAN+rVV10": -0.46, "CCSD(T) on a cluster": -0.46, "HSE06-D3(BJ)": -0.47, "rev-vdW-DF2": -0.42, "RPBE": -0.13, "ωB97M-V on a cluster": -0.46}, {"member": "H, bond to H", "r²SCAN+rVV10": -0.49, "CCSD(T) on a cluster": -0.48, "HSE06-D3(BJ)": -0.5, "rev-vdW-DF2": -0.47, "RPBE": -0.17, "ωB97M-V on a cluster": -0.48}], "agreement": {"margin": 0.03, "all methods but CCSD(T) on a cluster and RPBE and ωB97M-V on a cluster": {"on_each_member's_sign": {"agree": 7, "disagree": 0}, "on_each_pair's_order": {"agree": 12, "disagree": 0, "too_close_to_tell": 9}}, "all methods": {"on_each_member's_sign": {"agree": 7, "disagree": 0}, "on_each_pair's_order": {"agree": 11, "disagree": 1, "too_close_to_tell": 9}}, "HSE06-D3(BJ) against r²SCAN+rVV10": {"on_each_member's_sign": {"agree": 7, "disagree": 0}, "on_each_pair's_order": {"agree": 12, "disagree": 0, "too_close_to_tell": 9}, "mean_difference": 0.00143, "mean_absolute_difference_as_percent_of_the_mean_size": 1.9, "mean_absolute_difference_in_changes_between_members_as_percent_of_their_mean_size": 10.6}, "rev-vdW-DF2 against r²SCAN+rVV10": {"on_each_member's_sign": {"agree": 7, "disagree": 0}, "on_each_pair's_order": {"agree": 12, "disagree": 0, "too_close_to_tell": 9}, "mean_difference": 0.0429, "mean_absolute_difference_as_percent_of_the_mean_size": 8.1, "mean_absolute_difference_in_changes_between_members_as_percent_of_their_mean_size": 10.6}, "RPBE against r²SCAN+rVV10": {"on_each_member's_sign": {"agree": 7, "disagree": 0}, "on_each_pair's_order": {"agree": 12, "disagree": 0, "too_close_to_tell": 9}, "mean_difference": 0.351, "mean_absolute_difference_as_percent_of_the_mean_size": 66.3, "mean_absolute_difference_in_changes_between_members_as_percent_of_their_mean_size": 22.5}, "CCSD(T) on a cluster against r²SCAN+rVV10": {"on_each_member's_sign": {"agree": 6, "disagree": 0}, "on_each_pair's_order": {"agree": 8, "disagree": 1, "too_close_to_tell": 6}, "mean_difference": 0.0583, "mean_absolute_difference_as_percent_of_the_mean_size": 10.9, "mean_absolute_difference_in_changes_between_members_as_percent_of_their_mean_size": 52.8}, "ωB97M-V on a cluster against r²SCAN+rVV10": {"on_each_member's_sign": {"agree": 6, "disagree": 0}, "on_each_pair's_order": {"agree": 8, "disagree": 1, "too_close_to_tell": 6}, "mean_difference": 0.045, "mean_absolute_difference_as_percent_of_the_mean_size": 8.4, "mean_absolute_difference_in_changes_between_members_as_percent_of_their_mean_size": 37.3}}}, {"quantity": "the reaction energy, in eV", "methods_and_checks": ["Plane-wave PAW DFT on slabs in VASP 6.6.1, with no zero-point terms. A learned potential proposed the structures, r²SCAN+rVV10 converged them, and any other method is a single point on those. Where 17 saddles from the same search were set against experiments, mostly for small molecules on silicon and metals, r²SCAN+rVV10's energy from the gas was off by 0.38 eV on average (70% of their mean size), and too low in 16. Against seven measured activation energies of eliminations from silanes, halodisilanes and germanes in the gas, r²SCAN+rVV10 with zero-point terms was off by 0.18 eV on average (8%), and missed our mark on the changes between like reactions (0.28 eV off, or about 100% of their mean size). On those molecules ωB97M-V (7%) and CCSD(T) (5%) met our marks. The highest step of one atom's removal didn't predict the measured activation energies of eight whole etches of Si and SiO₂, and missed our mark. Three of those, all by halogens or their atoms, had a stage for which no path to a stable product was found, and the other five were off by 0.8 eV on average (about 80%). These checks, and any counts of repeated searches, are from calculations in our DFT code, another code. The quickest 26 of 28 steps that were searched afresh in both codes had the same sort of outcome, though in one a search found only a part of the path. Their r²SCAN+rVV10 barriers and other energies differed by a mean 0.018 eV (under 2%), and by at most 0.05 eV but for two reaction energies (0.13 and 0.28 eV), whose searches probably found different products. The other 2 weren't compared. RPBE has no dispersion term, so can put a state that dispersion binds, as it does a large adsorbed molecule, far too high. The methods' agreement is therefore also counted without it. A value “on a cluster” is a hybrid's on the slab, corrected to the named method on a cluster that is cut from it, and so isn't independent of that hybrid's."], "members": [{"member": "(CF₃), bond to CF₃", "r²SCAN+rVV10": -1.28, "CCSD(T) on a cluster": -1.37, "HSE06-D3(BJ)": -1.38, "rev-vdW-DF2": -1.23, "RPBE": -1.37, "ωB97M-V on a cluster": -1.33}, {"member": "(CH₃), bond to CH₃", "note": "It's to the lowest product found. The path's own is -0.87 eV in r²SCAN+rVV10.", "r²SCAN+rVV10": -0.98, "HSE06-D3(BJ)": -0.94, "rev-vdW-DF2": -0.9, "RPBE": -0.91}, {"member": "(NH₂), bond to NH₂", "note": "Its own record lists a doubt. In its adsorbed state a proton is shared or has passed to a base.", "r²SCAN+rVV10": -0.19, "CCSD(T) on a cluster": -0.18, "HSE06-D3(BJ)": -0.22, "rev-vdW-DF2": -0.16, "RPBE": -0.26, "ωB97M-V on a cluster": -0.19}, {"member": "(OCH₃), bond to OCH₃", "r²SCAN+rVV10": 0.25, "CCSD(T) on a cluster": 0.28, "HSE06-D3(BJ)": 0.17, "rev-vdW-DF2": 0.24, "RPBE": 0.06, "ωB97M-V on a cluster": 0.23}, {"member": "(SH), bond to SH", "note": "Its own record lists a doubt.", "r²SCAN+rVV10": -0.26, "CCSD(T) on a cluster": -0.27, "HSE06-D3(BJ)": -0.23, "rev-vdW-DF2": -0.2, "RPBE": -0.35, "ωB97M-V on a cluster": -0.27}, {"member": "Br, bond to Br", "r²SCAN+rVV10": -0.06, "CCSD(T) on a cluster": -0.03, "HSE06-D3(BJ)": -0.01, "rev-vdW-DF2": -0.04, "RPBE": -0.08, "ωB97M-V on a cluster": -0.03}, {"member": "H, bond to H", "r²SCAN+rVV10": -0.95, "CCSD(T) on a cluster": -0.9, "HSE06-D3(BJ)": -0.89, "rev-vdW-DF2": -0.87, "RPBE": -0.68, "ωB97M-V on a cluster": -0.91}], "agreement": {"margin": 0.03, "all methods but CCSD(T) on a cluster and RPBE and ωB97M-V on a cluster": {"on_each_member's_sign": {"agree": 6, "disagree": 0, "too_close_to_tell": 1}, "on_each_pair's_order": {"agree": 19, "disagree": 0, "too_close_to_tell": 2}}, "all methods": {"on_each_member's_sign": {"agree": 6, "disagree": 0, "too_close_to_tell": 1}, "on_each_pair's_order": {"agree": 19, "disagree": 0, "too_close_to_tell": 2}}, "HSE06-D3(BJ) against r²SCAN+rVV10": {"on_each_member's_sign": {"agree": 6, "disagree": 0, "too_close_to_tell": 1}, "on_each_pair's_order": {"agree": 19, "disagree": 0, "too_close_to_tell": 2}, "mean_difference": -0.00429, "mean_absolute_difference_as_percent_of_the_mean_size": 9.8, "mean_absolute_difference_in_changes_between_members_as_percent_of_their_mean_size": 11.3}, "rev-vdW-DF2 against r²SCAN+rVV10": {"on_each_member's_sign": {"agree": 7, "disagree": 0}, "on_each_pair's_order": {"agree": 20, "disagree": 0, "too_close_to_tell": 1}, "mean_difference": 0.0443, "mean_absolute_difference_as_percent_of_the_mean_size": 8.3, "mean_absolute_difference_in_changes_between_members_as_percent_of_their_mean_size": 5.8}, "RPBE against r²SCAN+rVV10": {"on_each_member's_sign": {"agree": 7, "disagree": 0}, "on_each_pair's_order": {"agree": 20, "disagree": 0, "too_close_to_tell": 1}, "mean_difference": -0.0171, "mean_absolute_difference_as_percent_of_the_mean_size": 20.2, "mean_absolute_difference_in_changes_between_members_as_percent_of_their_mean_size": 24.6}, "CCSD(T) on a cluster against r²SCAN+rVV10": {"on_each_member's_sign": {"agree": 5, "disagree": 0, "too_close_to_tell": 1}, "on_each_pair's_order": {"agree": 15, "disagree": 0}, "mean_difference": 0.00333, "mean_absolute_difference_as_percent_of_the_mean_size": 7.4, "mean_absolute_difference_in_changes_between_members_as_percent_of_their_mean_size": 8.1}, "ωB97M-V on a cluster against r²SCAN+rVV10": {"on_each_member's_sign": {"agree": 5, "disagree": 0, "too_close_to_tell": 1}, "on_each_pair's_order": {"agree": 15, "disagree": 0}, "mean_difference": -0.00167, "mean_absolute_difference_as_percent_of_the_mean_size": 5.0, "mean_absolute_difference_in_changes_between_members_as_percent_of_their_mean_size": 5.9}}}]}